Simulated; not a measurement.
{"formula": "La2AgGa", "space_group": "Fm-3m", "property": "Bader charges", "method": {"name": "r²SCAN, with Bader's analysis of the density", "program": "our DFT code", "known_error": "In our tests on over 100 crystals, our DFT code's and VASP's mean charges of an element differed by 0.01 e in the median, and by about 0.3 e at most, in perchlorates, where our DFT code's match a calculation with all the electrons."}, "notes": ["A Bader charge is not an oxidation state: in a salt it's usually smaller, and in an alloy it also counts how the atoms share the space.", "Our own script averages the atoms' charges, and gives any maximum of the density on a bond between two like atoms of a non-metal or metalloid to those atoms.", "Electrons between the atoms, as in an electride, count as an atom's unless the density has a maximum there."], "caution": "The crystal's structure or ground state is in some doubt; see the notes after the results.", "structure": {"cell": {"a": 7.61}, "sites": [["La", "8c", 0.25, 0.25, 0.25], ["Ag", "4a", 0, 0, 0], ["Ga", "4b", 0.5, 0.5, 0.5]], "relaxed_in": "r²SCAN", "starting_structure": "a calculated one from the Materials Project"}, "values": {"mean_charges_e": {"La": 1.29, "Ag": -1.1, "Ga": -1.47}, "mean_basin_volumes_Å3": {"La": 25.0, "Ag": 28.9, "Ga": 31.3}}, "ground_state": {"method": "r²SCAN", "program": "our DFT code", "energy_above_hull_meV_per_atom": 25, "magnetic_order": "ferromagnetic", "kind_of_order_is_decided_in_this_method": false}, "notes_on_the_results": {"notes": ["The remaining notes are on the crystal's structure and ground state.", "DFT often gives a metal weak moments that the real one lacks, so this one's may not be real."]}, "run_times": {"this_property": ["Our DFT code, r²SCAN single point with Bader charges (4 atoms, 2,000 k-points, spin-polarised): 41 s on 4 vCPUs (AMD EPYC)."]}}